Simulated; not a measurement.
{"series": "Single H atoms in oxygen vacancies in amorphous In–Ga–Zn oxides in which Zn is 5/6 of the cations", "what_changes": "how much of the rest is Ga, in place of In, and the rate of cooling where the members' names differ in it", "about": "These values are gathered from the members' own records, and the series may have further members that aren't given here. A pair of members is compared in the methods that have both. The methods disagree on it if two put it in opposite orders, each by more than any stated margin, and it's otherwise too close to tell if one is within that margin. Signs are counted likewise. A percentage is null where the mean size is within the margin. Agreement between methods doesn't show that they're right.", "quantities": [{"quantity": "the share of sites that aren't at charge +1 with the Fermi level at the conduction edge, before any hop, in %", "methods_and_checks": ["Plane-wave PAW DFT, in periodic amorphous cells of about 72 metal atoms that a learned potential quenched and r²SCAN relaxed. r²SCAN found the structures, and the hybrids are single points there. DD-PBE0 has 1/ε∞ of exact exchange, and HISS is a double range-separated hybrid. \"HSE06, relaxed\" is no single point, but has each structure converged again in HSE06. At each charge DFT relaxed starting structures about the site, and for a full shell that stayed there a learned potential proposed more. The lowest form at the site was taken, which needn't be the lowest in the cell. Where hops were searched, it then settled, step by step, into any lower minimum that it reaches with its electrons kept, either over less than 0.2 eV or, if that minimum is no hop away, by a way no higher than its lowest hop. Values are for the settled form unless they say otherwise. Only forms with the H on metal were searched, and a hydroxyl beside trapped electrons may lie lower. Further electrons count as the defect's if a metal within 4.2 Å of the H has a good share of them, so their trap may be a new bond beside it. Some starts at −1 moved metals or an O by 1 to 3 Å to make room for one, and how fast such a form arises is unknown. The learned potential followed up only the first round of those starts, and only where that gave a new or lower form. A formation energy has the Fermi level at the conduction edge, counts O from ½O₂ and H from ½H₂ at rest, and has Kumagai and Oba's correction for a charge's images. A level (q/q′) is the Fermi level at which those charges tie. Levels are counted from the same method's conduction edge in the perfect cell, with its atoms at rest, so a negative one is in the gap and a positive one in the band. A site that traps nothing in r²SCAN counts as a donor in the hybrids too, in which no search was made. From each method's conduction edge, 29 levels lay on average 0.57 eV higher in r²SCAN than in the RPA with G₀W₀'s edge, and 0.40 higher in HSE06 (19 and 14% of G₀W₀'s gap). DD-PBE0's and HISS's differed from the RPA's by 2 and 5% of it (root mean squares), though their gaps are 17% wider. In a larger sample r²SCAN's offset from the RPA was about 60% greater in Ga₂O₃ than in In-rich films, and HSE06's 35% (from seven and eight levels), so both probably understate a fall in levels with Ga. Shallow forms may ionise in a larger cell, and are commonest in films with little Ga. We found no measured thermodynamic level or formation energy of this defect in an amorphous film, so those and their trends with composition are unchecked. In crystalline ZnO, r²SCAN makes H on an O site a shallow donor, as is observed. Five of hydrogen's harmonic wavenumbers in crystalline ZnO and In₂O₃ were 5.3% from measured ones in r²SCAN (root mean square, with the stretches' anharmonicity taken out), which just misses our bar of 5%. This defect's two were 8% low and 5% high. HSE06's gap of amorphous InGaZnO₄ is 21% under measured ones, and DD-PBE0's and HISS's are 8 to 9% over."], "members": [{"member": "In:Ga:Zn = 1:0:5, cooled at 30 K/ps", "note": "Of 18 sites.", "r²SCAN": 0.0, "HSE06": 0.0, "DD-PBE0": 6.0, "HISS": 6.0}, {"member": "In:Ga:Zn = 0:1:5, cooled at 30 K/ps", "note": "Of 21 sites.", "r²SCAN": 0.0, "HSE06": 5.0, "DD-PBE0": 29.0, "HISS": 5.0}], "agreement": {"margin": 16.0, "all methods": {"on_each_member's_sign": {"agree": 0, "disagree": 0, "too_close_to_tell": 2}, "on_each_pair's_order": {"agree": 0, "disagree": 0, "too_close_to_tell": 1}}, "HSE06 against r²SCAN": {"on_each_member's_sign": {"agree": 0, "disagree": 0, "too_close_to_tell": 2}, "on_each_pair's_order": {"agree": 0, "disagree": 0, "too_close_to_tell": 1}, "mean_difference": 2.5, "mean_absolute_difference_as_percent_of_the_mean_size": null, "mean_absolute_difference_in_changes_between_members_as_percent_of_their_mean_size": null}, "DD-PBE0 against r²SCAN": {"on_each_member's_sign": {"agree": 0, "disagree": 0, "too_close_to_tell": 2}, "on_each_pair's_order": {"agree": 0, "disagree": 0, "too_close_to_tell": 1}, "mean_difference": 17.5, "mean_absolute_difference_as_percent_of_the_mean_size": null, "mean_absolute_difference_in_changes_between_members_as_percent_of_their_mean_size": null}, "HISS against r²SCAN": {"on_each_member's_sign": {"agree": 0, "disagree": 0, "too_close_to_tell": 2}, "on_each_pair's_order": {"agree": 0, "disagree": 0, "too_close_to_tell": 1}, "mean_difference": 5.5, "mean_absolute_difference_as_percent_of_the_mean_size": null, "mean_absolute_difference_in_changes_between_members_as_percent_of_their_mean_size": null}}}, {"quantity": "the mean over sites of the level (+1/−1) from the conduction edge, in eV", "methods_and_checks": ["Plane-wave PAW DFT, in periodic amorphous cells of about 72 metal atoms that a learned potential quenched and r²SCAN relaxed. r²SCAN found the structures, and the hybrids are single points there. DD-PBE0 has 1/ε∞ of exact exchange, and HISS is a double range-separated hybrid. \"HSE06, relaxed\" is no single point, but has each structure converged again in HSE06. At each charge DFT relaxed starting structures about the site, and for a full shell that stayed there a learned potential proposed more. The lowest form at the site was taken, which needn't be the lowest in the cell. Where hops were searched, it then settled, step by step, into any lower minimum that it reaches with its electrons kept, either over less than 0.2 eV or, if that minimum is no hop away, by a way no higher than its lowest hop. Values are for the settled form unless they say otherwise. Only forms with the H on metal were searched, and a hydroxyl beside trapped electrons may lie lower. Further electrons count as the defect's if a metal within 4.2 Å of the H has a good share of them, so their trap may be a new bond beside it. Some starts at −1 moved metals or an O by 1 to 3 Å to make room for one, and how fast such a form arises is unknown. The learned potential followed up only the first round of those starts, and only where that gave a new or lower form. A formation energy has the Fermi level at the conduction edge, counts O from ½O₂ and H from ½H₂ at rest, and has Kumagai and Oba's correction for a charge's images. A level (q/q′) is the Fermi level at which those charges tie. Levels are counted from the same method's conduction edge in the perfect cell, with its atoms at rest, so a negative one is in the gap and a positive one in the band. A site that has no such form, as one that traps nothing, has no value. Two sites of a cell that give the same values, as where they lead to one form, count once. The methods share their sites, so they can agree on a difference that is only the sites' scatter, and the margin is only about one standard error of a difference. From each method's conduction edge, 29 levels lay on average 0.57 eV higher in r²SCAN than in the RPA with G₀W₀'s edge, and 0.40 higher in HSE06 (19 and 14% of G₀W₀'s gap). DD-PBE0's and HISS's differed from the RPA's by 2 and 5% of it (root mean squares), though their gaps are 17% wider. In a larger sample r²SCAN's offset from the RPA was about 60% greater in Ga₂O₃ than in In-rich films, and HSE06's 35% (from seven and eight levels), so both probably understate a fall in levels with Ga. Shallow forms may ionise in a larger cell, and are commonest in films with little Ga. We found no measured thermodynamic level or formation energy of this defect in an amorphous film, so those and their trends with composition are unchecked. In crystalline ZnO, r²SCAN makes H on an O site a shallow donor, as is observed. Five of hydrogen's harmonic wavenumbers in crystalline ZnO and In₂O₃ were 5.3% from measured ones in r²SCAN (root mean square, with the stretches' anharmonicity taken out), which just misses our bar of 5%. This defect's two were 8% low and 5% high. HSE06's gap of amorphous InGaZnO₄ is 21% under measured ones, and DD-PBE0's and HISS's are 8 to 9% over."], "members": [{"member": "In:Ga:Zn = 1:0:5, cooled at 30 K/ps", "note": "Over 18 of 18 sites, with a standard error of about 0.08. At 1 of the film's sites the form at charge −1 lies over 1 eV above another trap that its search found, and such sites raise the mean. At 15 of those 18 sites it rests on a form that is shallow in r²SCAN, with a filled level over the conduction edge or within 0.3 eV of it, and half or more of such forms ionised in a larger cell.", "r²SCAN": 1.03, "HSE06": 0.84, "DD-PBE0": 0.53, "HISS": 0.57, "HSE06, relaxed": 0.81}, {"member": "In:Ga:Zn = 0:1:5, cooled at 30 K/ps", "note": "Over 20 of 21 sites, with a standard error of about 0.05. At 8 of those 20 sites it rests on a form that is shallow in r²SCAN, with a filled level over the conduction edge or within 0.3 eV of it, and half or more of such forms ionised in a larger cell.", "r²SCAN": 0.76, "HSE06": 0.52, "DD-PBE0": 0.09, "HISS": 0.27, "HSE06, relaxed": 0.5}], "agreement": {"margin": 0.11, "all methods": {"on_each_member's_sign": {"agree": 1, "disagree": 0, "too_close_to_tell": 1}, "on_each_pair's_order": {"agree": 1, "disagree": 0}}, "HSE06 against r²SCAN": {"on_each_member's_sign": {"agree": 2, "disagree": 0}, "on_each_pair's_order": {"agree": 1, "disagree": 0}, "mean_difference": -0.215, "mean_absolute_difference_as_percent_of_the_mean_size": 24.0, "mean_absolute_difference_in_changes_between_members_as_percent_of_their_mean_size": 18.5}, "DD-PBE0 against r²SCAN": {"on_each_member's_sign": {"agree": 1, "disagree": 0, "too_close_to_tell": 1}, "on_each_pair's_order": {"agree": 1, "disagree": 0}, "mean_difference": -0.585, "mean_absolute_difference_as_percent_of_the_mean_size": 65.4, "mean_absolute_difference_in_changes_between_members_as_percent_of_their_mean_size": 63.0}, "HISS against r²SCAN": {"on_each_member's_sign": {"agree": 2, "disagree": 0}, "on_each_pair's_order": {"agree": 1, "disagree": 0}, "mean_difference": -0.475, "mean_absolute_difference_as_percent_of_the_mean_size": 53.1, "mean_absolute_difference_in_changes_between_members_as_percent_of_their_mean_size": 11.1}, "HSE06, relaxed against r²SCAN": {"on_each_member's_sign": {"agree": 2, "disagree": 0}, "on_each_pair's_order": {"agree": 1, "disagree": 0}, "mean_difference": -0.24, "mean_absolute_difference_as_percent_of_the_mean_size": 26.8, "mean_absolute_difference_in_changes_between_members_as_percent_of_their_mean_size": 14.8}}}, {"quantity": "the mean over sites of the level (+1/−1) from the conduction edge once each charge has made the most downhill of its lowest few hops, if any, in eV", "methods_and_checks": ["Plane-wave PAW DFT, in periodic amorphous cells of about 72 metal atoms that a learned potential quenched and r²SCAN relaxed. r²SCAN found the structures, and the hybrids are single points there. DD-PBE0 has 1/ε∞ of exact exchange, and HISS is a double range-separated hybrid. \"HSE06, relaxed\" is no single point, but has each structure converged again in HSE06. At each charge DFT relaxed starting structures about the site, and for a full shell that stayed there a learned potential proposed more. The lowest form at the site was taken, which needn't be the lowest in the cell. Where hops were searched, it then settled, step by step, into any lower minimum that it reaches with its electrons kept, either over less than 0.2 eV or, if that minimum is no hop away, by a way no higher than its lowest hop. Values are for the settled form unless they say otherwise. Only forms with the H on metal were searched, and a hydroxyl beside trapped electrons may lie lower. Further electrons count as the defect's if a metal within 4.2 Å of the H has a good share of them, so their trap may be a new bond beside it. Some starts at −1 moved metals or an O by 1 to 3 Å to make room for one, and how fast such a form arises is unknown. The learned potential followed up only the first round of those starts, and only where that gave a new or lower form. A formation energy has the Fermi level at the conduction edge, counts O from ½O₂ and H from ½H₂ at rest, and has Kumagai and Oba's correction for a charge's images. A level (q/q′) is the Fermi level at which those charges tie. Levels are counted from the same method's conduction edge in the perfect cell, with its atoms at rest, so a negative one is in the gap and a positive one in the band. A site that has no such form, as one that traps nothing, has no value. Two sites of a cell that give the same values, as where they lead to one form, count once. The methods share their sites, so they can agree on a difference that is only the sites' scatter, and the margin is only about one standard error of a difference. From each method's conduction edge, 29 levels lay on average 0.57 eV higher in r²SCAN than in the RPA with G₀W₀'s edge, and 0.40 higher in HSE06 (19 and 14% of G₀W₀'s gap). DD-PBE0's and HISS's differed from the RPA's by 2 and 5% of it (root mean squares), though their gaps are 17% wider. In a larger sample r²SCAN's offset from the RPA was about 60% greater in Ga₂O₃ than in In-rich films, and HSE06's 35% (from seven and eight levels), so both probably understate a fall in levels with Ga. Shallow forms may ionise in a larger cell, and are commonest in films with little Ga. We found no measured thermodynamic level or formation energy of this defect in an amorphous film, so those and their trends with composition are unchecked. In crystalline ZnO, r²SCAN makes H on an O site a shallow donor, as is observed. Five of hydrogen's harmonic wavenumbers in crystalline ZnO and In₂O₃ were 5.3% from measured ones in r²SCAN (root mean square, with the stretches' anharmonicity taken out), which just misses our bar of 5%. This defect's two were 8% low and 5% high. HSE06's gap of amorphous InGaZnO₄ is 21% under measured ones, and DD-PBE0's and HISS's are 8 to 9% over."], "members": [{"member": "In:Ga:Zn = 1:0:5, cooled at 30 K/ps", "note": "Over 18 of 18 sites, with a standard error of about 0.08. At 1 of the film's sites the form at charge −1 lies over 1 eV above another trap that its search found, and such sites raise the mean. At 15 of those 18 sites it rests on a form that is shallow in r²SCAN, with a filled level over the conduction edge or within 0.3 eV of it, and half or more of such forms ionised in a larger cell.", "r²SCAN": 1.07, "HSE06": 0.89, "DD-PBE0": 0.58, "HISS": 0.6, "HSE06, relaxed": 0.86}, {"member": "In:Ga:Zn = 0:1:5, cooled at 30 K/ps", "note": "Over 20 of 21 sites, with a standard error of about 0.04. At 8 of those 20 sites it rests on a form that is shallow in r²SCAN, with a filled level over the conduction edge or within 0.3 eV of it, and half or more of such forms ionised in a larger cell.", "r²SCAN": 0.82, "HSE06": 0.59, "DD-PBE0": 0.15, "HISS": 0.3, "HSE06, relaxed": 0.57}], "agreement": {"margin": 0.11, "all methods": {"on_each_member's_sign": {"agree": 2, "disagree": 0}, "on_each_pair's_order": {"agree": 1, "disagree": 0}}, "HSE06 against r²SCAN": {"on_each_member's_sign": {"agree": 2, "disagree": 0}, "on_each_pair's_order": {"agree": 1, "disagree": 0}, "mean_difference": -0.205, "mean_absolute_difference_as_percent_of_the_mean_size": 21.7, "mean_absolute_difference_in_changes_between_members_as_percent_of_their_mean_size": 20.0}, "DD-PBE0 against r²SCAN": {"on_each_member's_sign": {"agree": 2, "disagree": 0}, "on_each_pair's_order": {"agree": 1, "disagree": 0}, "mean_difference": -0.58, "mean_absolute_difference_as_percent_of_the_mean_size": 61.4, "mean_absolute_difference_in_changes_between_members_as_percent_of_their_mean_size": 72.0}, "HISS against r²SCAN": {"on_each_member's_sign": {"agree": 2, "disagree": 0}, "on_each_pair's_order": {"agree": 1, "disagree": 0}, "mean_difference": -0.495, "mean_absolute_difference_as_percent_of_the_mean_size": 52.4, "mean_absolute_difference_in_changes_between_members_as_percent_of_their_mean_size": 20.0}, "HSE06, relaxed against r²SCAN": {"on_each_member's_sign": {"agree": 2, "disagree": 0}, "on_each_pair's_order": {"agree": 1, "disagree": 0}, "mean_difference": -0.23, "mean_absolute_difference_as_percent_of_the_mean_size": 24.3, "mean_absolute_difference_in_changes_between_members_as_percent_of_their_mean_size": 16.0}}}, {"quantity": "the mean over sites of the formation energy at charge +1, in eV", "methods_and_checks": ["Plane-wave PAW DFT, in periodic amorphous cells of about 72 metal atoms that a learned potential quenched and r²SCAN relaxed. r²SCAN found the structures, and the hybrids are single points there. DD-PBE0 has 1/ε∞ of exact exchange, and HISS is a double range-separated hybrid. \"HSE06, relaxed\" is no single point, but has each structure converged again in HSE06. At each charge DFT relaxed starting structures about the site, and for a full shell that stayed there a learned potential proposed more. The lowest form at the site was taken, which needn't be the lowest in the cell. Where hops were searched, it then settled, step by step, into any lower minimum that it reaches with its electrons kept, either over less than 0.2 eV or, if that minimum is no hop away, by a way no higher than its lowest hop. Values are for the settled form unless they say otherwise. Only forms with the H on metal were searched, and a hydroxyl beside trapped electrons may lie lower. Further electrons count as the defect's if a metal within 4.2 Å of the H has a good share of them, so their trap may be a new bond beside it. Some starts at −1 moved metals or an O by 1 to 3 Å to make room for one, and how fast such a form arises is unknown. The learned potential followed up only the first round of those starts, and only where that gave a new or lower form. A formation energy has the Fermi level at the conduction edge, counts O from ½O₂ and H from ½H₂ at rest, and has Kumagai and Oba's correction for a charge's images. A level (q/q′) is the Fermi level at which those charges tie. Levels are counted from the same method's conduction edge in the perfect cell, with its atoms at rest, so a negative one is in the gap and a positive one in the band. A site that has no such form, as one that traps nothing, has no value. Two sites of a cell that give the same values, as where they lead to one form, count once. The methods share their sites, so they can agree on a difference that is only the sites' scatter, and the margin is only about one standard error of a difference. From each method's conduction edge, 29 levels lay on average 0.57 eV higher in r²SCAN than in the RPA with G₀W₀'s edge, and 0.40 higher in HSE06 (19 and 14% of G₀W₀'s gap). DD-PBE0's and HISS's differed from the RPA's by 2 and 5% of it (root mean squares), though their gaps are 17% wider. In a larger sample r²SCAN's offset from the RPA was about 60% greater in Ga₂O₃ than in In-rich films, and HSE06's 35% (from seven and eight levels), so both probably understate a fall in levels with Ga. Shallow forms may ionise in a larger cell, and are commonest in films with little Ga. We found no measured thermodynamic level or formation energy of this defect in an amorphous film, so those and their trends with composition are unchecked. In crystalline ZnO, r²SCAN makes H on an O site a shallow donor, as is observed. Five of hydrogen's harmonic wavenumbers in crystalline ZnO and In₂O₃ were 5.3% from measured ones in r²SCAN (root mean square, with the stretches' anharmonicity taken out), which just misses our bar of 5%. This defect's two were 8% low and 5% high. HSE06's gap of amorphous InGaZnO₄ is 21% under measured ones, and DD-PBE0's and HISS's are 8 to 9% over."], "members": [{"member": "In:Ga:Zn = 1:0:5, cooled at 30 K/ps", "note": "Over 18 of 18 sites, with a standard error of about 0.10.", "r²SCAN": 2.72, "HSE06": 2.73, "DD-PBE0": 3.05, "HISS": 3.27, "HSE06, relaxed": 2.75}, {"member": "In:Ga:Zn = 0:1:5, cooled at 30 K/ps", "note": "Over 21 of 21 sites, with a standard error of about 0.10.", "r²SCAN": 3.03, "HSE06": 3.17, "DD-PBE0": 3.64, "HISS": 3.72, "HSE06, relaxed": 3.18}], "agreement": {"margin": 0.14, "all methods": {"on_each_member's_sign": {"agree": 2, "disagree": 0}, "on_each_pair's_order": {"agree": 1, "disagree": 0}}, "HSE06 against r²SCAN": {"on_each_member's_sign": {"agree": 2, "disagree": 0}, "on_each_pair's_order": {"agree": 1, "disagree": 0}, "mean_difference": 0.075, "mean_absolute_difference_as_percent_of_the_mean_size": 2.6, "mean_absolute_difference_in_changes_between_members_as_percent_of_their_mean_size": 41.9}, "DD-PBE0 against r²SCAN": {"on_each_member's_sign": {"agree": 2, "disagree": 0}, "on_each_pair's_order": {"agree": 1, "disagree": 0}, "mean_difference": 0.47, "mean_absolute_difference_as_percent_of_the_mean_size": 16.3, "mean_absolute_difference_in_changes_between_members_as_percent_of_their_mean_size": 90.3}, "HISS against r²SCAN": {"on_each_member's_sign": {"agree": 2, "disagree": 0}, "on_each_pair's_order": {"agree": 1, "disagree": 0}, "mean_difference": 0.62, "mean_absolute_difference_as_percent_of_the_mean_size": 21.6, "mean_absolute_difference_in_changes_between_members_as_percent_of_their_mean_size": 45.2}, "HSE06, relaxed against r²SCAN": {"on_each_member's_sign": {"agree": 2, "disagree": 0}, "on_each_pair's_order": {"agree": 1, "disagree": 0}, "mean_difference": 0.09, "mean_absolute_difference_as_percent_of_the_mean_size": 3.1, "mean_absolute_difference_in_changes_between_members_as_percent_of_their_mean_size": 38.7}}}, {"quantity": "the mean over sites of the formation energy at charge −1, in eV", "methods_and_checks": ["Plane-wave PAW DFT, in periodic amorphous cells of about 72 metal atoms that a learned potential quenched and r²SCAN relaxed. r²SCAN found the structures, and the hybrids are single points there. DD-PBE0 has 1/ε∞ of exact exchange, and HISS is a double range-separated hybrid. \"HSE06, relaxed\" is no single point, but has each structure converged again in HSE06. At each charge DFT relaxed starting structures about the site, and for a full shell that stayed there a learned potential proposed more. The lowest form at the site was taken, which needn't be the lowest in the cell. Where hops were searched, it then settled, step by step, into any lower minimum that it reaches with its electrons kept, either over less than 0.2 eV or, if that minimum is no hop away, by a way no higher than its lowest hop. Values are for the settled form unless they say otherwise. Only forms with the H on metal were searched, and a hydroxyl beside trapped electrons may lie lower. Further electrons count as the defect's if a metal within 4.2 Å of the H has a good share of them, so their trap may be a new bond beside it. Some starts at −1 moved metals or an O by 1 to 3 Å to make room for one, and how fast such a form arises is unknown. The learned potential followed up only the first round of those starts, and only where that gave a new or lower form. A formation energy has the Fermi level at the conduction edge, counts O from ½O₂ and H from ½H₂ at rest, and has Kumagai and Oba's correction for a charge's images. A level (q/q′) is the Fermi level at which those charges tie. Levels are counted from the same method's conduction edge in the perfect cell, with its atoms at rest, so a negative one is in the gap and a positive one in the band. A site that has no such form, as one that traps nothing, has no value. Two sites of a cell that give the same values, as where they lead to one form, count once. The methods share their sites, so they can agree on a difference that is only the sites' scatter, and the margin is only about one standard error of a difference. From each method's conduction edge, 29 levels lay on average 0.57 eV higher in r²SCAN than in the RPA with G₀W₀'s edge, and 0.40 higher in HSE06 (19 and 14% of G₀W₀'s gap). DD-PBE0's and HISS's differed from the RPA's by 2 and 5% of it (root mean squares), though their gaps are 17% wider. In a larger sample r²SCAN's offset from the RPA was about 60% greater in Ga₂O₃ than in In-rich films, and HSE06's 35% (from seven and eight levels), so both probably understate a fall in levels with Ga. Shallow forms may ionise in a larger cell, and are commonest in films with little Ga. We found no measured thermodynamic level or formation energy of this defect in an amorphous film, so those and their trends with composition are unchecked. In crystalline ZnO, r²SCAN makes H on an O site a shallow donor, as is observed. Five of hydrogen's harmonic wavenumbers in crystalline ZnO and In₂O₃ were 5.3% from measured ones in r²SCAN (root mean square, with the stretches' anharmonicity taken out), which just misses our bar of 5%. This defect's two were 8% low and 5% high. HSE06's gap of amorphous InGaZnO₄ is 21% under measured ones, and DD-PBE0's and HISS's are 8 to 9% over."], "members": [{"member": "In:Ga:Zn = 1:0:5, cooled at 30 K/ps", "note": "Over 18 of 18 sites, with a standard error of about 0.13. At 1 of the film's sites the form at charge −1 lies over 1 eV above another trap that its search found, and such sites raise the mean. At 15 of those 18 sites it rests on a form that is shallow in r²SCAN, with a filled level over the conduction edge or within 0.3 eV of it, and half or more of such forms ionised in a larger cell.", "r²SCAN": 4.77, "HSE06": 4.4, "DD-PBE0": 4.1, "HISS": 4.41, "HSE06, relaxed": 4.37}, {"member": "In:Ga:Zn = 0:1:5, cooled at 30 K/ps", "note": "Over 20 of 21 sites, with a standard error of about 0.08. At 8 of those 20 sites it rests on a form that is shallow in r²SCAN, with a filled level over the conduction edge or within 0.3 eV of it, and half or more of such forms ionised in a larger cell.", "r²SCAN": 4.57, "HSE06": 4.24, "DD-PBE0": 3.87, "HISS": 4.31, "HSE06, relaxed": 4.21}], "agreement": {"margin": 0.19, "all methods": {"on_each_member's_sign": {"agree": 2, "disagree": 0}, "on_each_pair's_order": {"agree": 0, "disagree": 0, "too_close_to_tell": 1}}, "HSE06 against r²SCAN": {"on_each_member's_sign": {"agree": 2, "disagree": 0}, "on_each_pair's_order": {"agree": 0, "disagree": 0, "too_close_to_tell": 1}, "mean_difference": -0.35, "mean_absolute_difference_as_percent_of_the_mean_size": 7.5, "mean_absolute_difference_in_changes_between_members_as_percent_of_their_mean_size": 20.0}, "DD-PBE0 against r²SCAN": {"on_each_member's_sign": {"agree": 2, "disagree": 0}, "on_each_pair's_order": {"agree": 1, "disagree": 0}, "mean_difference": -0.685, "mean_absolute_difference_as_percent_of_the_mean_size": 14.7, "mean_absolute_difference_in_changes_between_members_as_percent_of_their_mean_size": 15.0}, "HISS against r²SCAN": {"on_each_member's_sign": {"agree": 2, "disagree": 0}, "on_each_pair's_order": {"agree": 0, "disagree": 0, "too_close_to_tell": 1}, "mean_difference": -0.31, "mean_absolute_difference_as_percent_of_the_mean_size": 6.6, "mean_absolute_difference_in_changes_between_members_as_percent_of_their_mean_size": 50.0}, "HSE06, relaxed against r²SCAN": {"on_each_member's_sign": {"agree": 2, "disagree": 0}, "on_each_pair's_order": {"agree": 0, "disagree": 0, "too_close_to_tell": 1}, "mean_difference": -0.38, "mean_absolute_difference_as_percent_of_the_mean_size": 8.1, "mean_absolute_difference_in_changes_between_members_as_percent_of_their_mean_size": 20.0}}}, {"quantity": "the mean over sites of the trapped electrons' Kohn–Sham level, where it's the highest filled one, at charge −1, from the conduction edge, in eV", "methods_and_checks": ["Plane-wave PAW DFT, in periodic amorphous cells of about 72 metal atoms that a learned potential quenched and r²SCAN relaxed. r²SCAN found the structures, and the hybrids are single points there. DD-PBE0 has 1/ε∞ of exact exchange, and HISS is a double range-separated hybrid. \"HSE06, relaxed\" is no single point, but has each structure converged again in HSE06. At each charge DFT relaxed starting structures about the site, and for a full shell that stayed there a learned potential proposed more. The lowest form at the site was taken, which needn't be the lowest in the cell. Where hops were searched, it then settled, step by step, into any lower minimum that it reaches with its electrons kept, either over less than 0.2 eV or, if that minimum is no hop away, by a way no higher than its lowest hop. Values are for the settled form unless they say otherwise. Only forms with the H on metal were searched, and a hydroxyl beside trapped electrons may lie lower. Further electrons count as the defect's if a metal within 4.2 Å of the H has a good share of them, so their trap may be a new bond beside it. Some starts at −1 moved metals or an O by 1 to 3 Å to make room for one, and how fast such a form arises is unknown. The learned potential followed up only the first round of those starts, and only where that gave a new or lower form. A formation energy has the Fermi level at the conduction edge, counts O from ½O₂ and H from ½H₂ at rest, and has Kumagai and Oba's correction for a charge's images. A level (q/q′) is the Fermi level at which those charges tie. Levels are counted from the same method's conduction edge in the perfect cell, with its atoms at rest, so a negative one is in the gap and a positive one in the band. A site that has no such form, as one that traps nothing, has no value. Two sites of a cell that give the same values, as where they lead to one form, count once. The methods share their sites, so they can agree on a difference that is only the sites' scatter, and the margin is only about one standard error of a difference. From each method's conduction edge, 29 levels lay on average 0.57 eV higher in r²SCAN than in the RPA with G₀W₀'s edge, and 0.40 higher in HSE06 (19 and 14% of G₀W₀'s gap). DD-PBE0's and HISS's differed from the RPA's by 2 and 5% of it (root mean squares), though their gaps are 17% wider. In a larger sample r²SCAN's offset from the RPA was about 60% greater in Ga₂O₃ than in In-rich films, and HSE06's 35% (from seven and eight levels), so both probably understate a fall in levels with Ga. Shallow forms may ionise in a larger cell, and are commonest in films with little Ga. We found no measured thermodynamic level or formation energy of this defect in an amorphous film, so those and their trends with composition are unchecked. In crystalline ZnO, r²SCAN makes H on an O site a shallow donor, as is observed. Five of hydrogen's harmonic wavenumbers in crystalline ZnO and In₂O₃ were 5.3% from measured ones in r²SCAN (root mean square, with the stretches' anharmonicity taken out), which just misses our bar of 5%. This defect's two were 8% low and 5% high. HSE06's gap of amorphous InGaZnO₄ is 21% under measured ones, and DD-PBE0's and HISS's are 8 to 9% over."], "members": [{"member": "In:Ga:Zn = 1:0:5, cooled at 30 K/ps", "note": "Over 17 of 18 sites, with a standard error of about 0.08. It leaves out any site whose level is buried in the valence band in one of these methods, and so may be too shallow. At 15 of those 17 sites it rests on a form that is shallow in r²SCAN, with a filled level over the conduction edge or within 0.3 eV of it, and half or more of such forms ionised in a larger cell.", "r²SCAN": 0.13, "HSE06": -0.44, "DD-PBE0": -1.11, "HISS": -0.91, "HSE06, relaxed": -0.5}, {"member": "In:Ga:Zn = 0:1:5, cooled at 30 K/ps", "note": "Over 20 of 21 sites, with a standard error of about 0.10. It leaves out any site whose level is buried in the valence band in one of these methods, and so may be too shallow. At 8 of those 20 sites it rests on a form that is shallow in r²SCAN, with a filled level over the conduction edge or within 0.3 eV of it, and half or more of such forms ionised in a larger cell.", "r²SCAN": -0.37, "HSE06": -1.08, "DD-PBE0": -2.04, "HISS": -1.62, "HSE06, relaxed": -1.09}], "agreement": {"margin": 0.14, "all methods": {"on_each_member's_sign": {"agree": 1, "disagree": 0, "too_close_to_tell": 1}, "on_each_pair's_order": {"agree": 1, "disagree": 0}}, "HSE06 against r²SCAN": {"on_each_member's_sign": {"agree": 1, "disagree": 0, "too_close_to_tell": 1}, "on_each_pair's_order": {"agree": 1, "disagree": 0}, "mean_difference": -0.64, "mean_absolute_difference_as_percent_of_the_mean_size": 256.0, "mean_absolute_difference_in_changes_between_members_as_percent_of_their_mean_size": 28.0}, "DD-PBE0 against r²SCAN": {"on_each_member's_sign": {"agree": 1, "disagree": 0, "too_close_to_tell": 1}, "on_each_pair's_order": {"agree": 1, "disagree": 0}, "mean_difference": -1.46, "mean_absolute_difference_as_percent_of_the_mean_size": 582.0, "mean_absolute_difference_in_changes_between_members_as_percent_of_their_mean_size": 86.0}, "HISS against r²SCAN": {"on_each_member's_sign": {"agree": 1, "disagree": 0, "too_close_to_tell": 1}, "on_each_pair's_order": {"agree": 1, "disagree": 0}, "mean_difference": -1.15, "mean_absolute_difference_as_percent_of_the_mean_size": 458.0, "mean_absolute_difference_in_changes_between_members_as_percent_of_their_mean_size": 42.0}, "HSE06, relaxed against r²SCAN": {"on_each_member's_sign": {"agree": 1, "disagree": 0, "too_close_to_tell": 1}, "on_each_pair's_order": {"agree": 1, "disagree": 0}, "mean_difference": -0.675, "mean_absolute_difference_as_percent_of_the_mean_size": 270.0, "mean_absolute_difference_in_changes_between_members_as_percent_of_their_mean_size": 18.0}}}, {"quantity": "the mean over sites of the energy of filling the same site's vacancy from H₂, from charge 0 to +1, for each H and with electrons at the conduction edge, in eV", "methods_and_checks": ["Plane-wave PAW DFT, in periodic amorphous cells of about 72 metal atoms that a learned potential quenched and r²SCAN relaxed. r²SCAN found the structures, and the hybrids are single points there. DD-PBE0 has 1/ε∞ of exact exchange, and HISS is a double range-separated hybrid. \"HSE06, relaxed\" is no single point, but has each structure converged again in HSE06. At each charge DFT relaxed starting structures about the site, and for a full shell that stayed there a learned potential proposed more. The lowest form at the site was taken, which needn't be the lowest in the cell. Where hops were searched, it then settled, step by step, into any lower minimum that it reaches with its electrons kept, either over less than 0.2 eV or, if that minimum is no hop away, by a way no higher than its lowest hop. Values are for the settled form unless they say otherwise. Only forms with the H on metal were searched, and a hydroxyl beside trapped electrons may lie lower. Further electrons count as the defect's if a metal within 4.2 Å of the H has a good share of them, so their trap may be a new bond beside it. Some starts at −1 moved metals or an O by 1 to 3 Å to make room for one, and how fast such a form arises is unknown. The learned potential followed up only the first round of those starts, and only where that gave a new or lower form. A formation energy has the Fermi level at the conduction edge, counts O from ½O₂ and H from ½H₂ at rest, and has Kumagai and Oba's correction for a charge's images. A level (q/q′) is the Fermi level at which those charges tie. Levels are counted from the same method's conduction edge in the perfect cell, with its atoms at rest, so a negative one is in the gap and a positive one in the band. A site that has no such form, as one that traps nothing, has no value. Two sites of a cell that give the same values, as where they lead to one form, count once. The methods share their sites, so they can agree on a difference that is only the sites' scatter, and the margin is only about one standard error of a difference. From each method's conduction edge, 29 levels lay on average 0.57 eV higher in r²SCAN than in the RPA with G₀W₀'s edge, and 0.40 higher in HSE06 (19 and 14% of G₀W₀'s gap). DD-PBE0's and HISS's differed from the RPA's by 2 and 5% of it (root mean squares), though their gaps are 17% wider. In a larger sample r²SCAN's offset from the RPA was about 60% greater in Ga₂O₃ than in In-rich films, and HSE06's 35% (from seven and eight levels), so both probably understate a fall in levels with Ga. Shallow forms may ionise in a larger cell, and are commonest in films with little Ga. We found no measured thermodynamic level or formation energy of this defect in an amorphous film, so those and their trends with composition are unchecked. In crystalline ZnO, r²SCAN makes H on an O site a shallow donor, as is observed. Five of hydrogen's harmonic wavenumbers in crystalline ZnO and In₂O₃ were 5.3% from measured ones in r²SCAN (root mean square, with the stretches' anharmonicity taken out), which just misses our bar of 5%. This defect's two were 8% low and 5% high. HSE06's gap of amorphous InGaZnO₄ is 21% under measured ones, and DD-PBE0's and HISS's are 8 to 9% over."], "members": [{"member": "In:Ga:Zn = 1:0:5, cooled at 30 K/ps", "note": "Over 13 of 18 sites, with a standard error of about 0.09.", "r²SCAN": -0.91, "HSE06": -0.7, "DD-PBE0": -0.41, "HISS": -0.61, "HSE06, relaxed": -0.68}, {"member": "In:Ga:Zn = 0:1:5, cooled at 30 K/ps", "note": "Over 20 of 21 sites, with a standard error of about 0.06.", "r²SCAN": -0.53, "HSE06": -0.25, "DD-PBE0": 0.15, "HISS": -0.1, "HSE06, relaxed": -0.23}], "agreement": {"margin": 0.13, "all methods": {"on_each_member's_sign": {"agree": 1, "disagree": 1}, "on_each_pair's_order": {"agree": 1, "disagree": 0}}, "HSE06 against r²SCAN": {"on_each_member's_sign": {"agree": 2, "disagree": 0}, "on_each_pair's_order": {"agree": 1, "disagree": 0}, "mean_difference": 0.245, "mean_absolute_difference_as_percent_of_the_mean_size": 34.0, "mean_absolute_difference_in_changes_between_members_as_percent_of_their_mean_size": 18.4}, "DD-PBE0 against r²SCAN": {"on_each_member's_sign": {"agree": 1, "disagree": 1}, "on_each_pair's_order": {"agree": 1, "disagree": 0}, "mean_difference": 0.59, "mean_absolute_difference_as_percent_of_the_mean_size": 81.9, "mean_absolute_difference_in_changes_between_members_as_percent_of_their_mean_size": 47.4}, "HISS against r²SCAN": {"on_each_member's_sign": {"agree": 1, "disagree": 0, "too_close_to_tell": 1}, "on_each_pair's_order": {"agree": 1, "disagree": 0}, "mean_difference": 0.365, "mean_absolute_difference_as_percent_of_the_mean_size": 50.7, "mean_absolute_difference_in_changes_between_members_as_percent_of_their_mean_size": 34.2}, "HSE06, relaxed against r²SCAN": {"on_each_member's_sign": {"agree": 2, "disagree": 0}, "on_each_pair's_order": {"agree": 1, "disagree": 0}, "mean_difference": 0.265, "mean_absolute_difference_as_percent_of_the_mean_size": 36.8, "mean_absolute_difference_in_changes_between_members_as_percent_of_their_mean_size": 18.4}}}, {"quantity": "the mean over sites of the energy of filling the same site's vacancy from H₂, from charge +2 to +1, for each H and with electrons at the conduction edge, in eV", "methods_and_checks": ["Plane-wave PAW DFT, in periodic amorphous cells of about 72 metal atoms that a learned potential quenched and r²SCAN relaxed. r²SCAN found the structures, and the hybrids are single points there. DD-PBE0 has 1/ε∞ of exact exchange, and HISS is a double range-separated hybrid. \"HSE06, relaxed\" is no single point, but has each structure converged again in HSE06. At each charge DFT relaxed starting structures about the site, and for a full shell that stayed there a learned potential proposed more. The lowest form at the site was taken, which needn't be the lowest in the cell. Where hops were searched, it then settled, step by step, into any lower minimum that it reaches with its electrons kept, either over less than 0.2 eV or, if that minimum is no hop away, by a way no higher than its lowest hop. Values are for the settled form unless they say otherwise. Only forms with the H on metal were searched, and a hydroxyl beside trapped electrons may lie lower. Further electrons count as the defect's if a metal within 4.2 Å of the H has a good share of them, so their trap may be a new bond beside it. Some starts at −1 moved metals or an O by 1 to 3 Å to make room for one, and how fast such a form arises is unknown. The learned potential followed up only the first round of those starts, and only where that gave a new or lower form. A formation energy has the Fermi level at the conduction edge, counts O from ½O₂ and H from ½H₂ at rest, and has Kumagai and Oba's correction for a charge's images. A level (q/q′) is the Fermi level at which those charges tie. Levels are counted from the same method's conduction edge in the perfect cell, with its atoms at rest, so a negative one is in the gap and a positive one in the band. A site that has no such form, as one that traps nothing, has no value. Two sites of a cell that give the same values, as where they lead to one form, count once. The methods share their sites, so they can agree on a difference that is only the sites' scatter, and the margin is only about one standard error of a difference. From each method's conduction edge, 29 levels lay on average 0.57 eV higher in r²SCAN than in the RPA with G₀W₀'s edge, and 0.40 higher in HSE06 (19 and 14% of G₀W₀'s gap). DD-PBE0's and HISS's differed from the RPA's by 2 and 5% of it (root mean squares), though their gaps are 17% wider. In a larger sample r²SCAN's offset from the RPA was about 60% greater in Ga₂O₃ than in In-rich films, and HSE06's 35% (from seven and eight levels), so both probably understate a fall in levels with Ga. Shallow forms may ionise in a larger cell, and are commonest in films with little Ga. We found no measured thermodynamic level or formation energy of this defect in an amorphous film, so those and their trends with composition are unchecked. In crystalline ZnO, r²SCAN makes H on an O site a shallow donor, as is observed. Five of hydrogen's harmonic wavenumbers in crystalline ZnO and In₂O₃ were 5.3% from measured ones in r²SCAN (root mean square, with the stretches' anharmonicity taken out), which just misses our bar of 5%. This defect's two were 8% low and 5% high. HSE06's gap of amorphous InGaZnO₄ is 21% under measured ones, and DD-PBE0's and HISS's are 8 to 9% over."], "members": [{"member": "In:Ga:Zn = 1:0:5, cooled at 30 K/ps", "note": "Over 12 of 18 sites, with a standard error of about 0.13.", "r²SCAN": -0.27, "HSE06": -0.49, "DD-PBE0": -0.81, "HISS": -0.94, "HSE06, relaxed": -0.5}, {"member": "In:Ga:Zn = 0:1:5, cooled at 30 K/ps", "note": "Over 20 of 21 sites, with a standard error of about 0.11.", "r²SCAN": -0.87, "HSE06": -1.13, "DD-PBE0": -1.61, "HISS": -1.6, "HSE06, relaxed": -1.14}], "agreement": {"margin": 0.18, "all methods": {"on_each_member's_sign": {"agree": 2, "disagree": 0}, "on_each_pair's_order": {"agree": 1, "disagree": 0}}, "HSE06 against r²SCAN": {"on_each_member's_sign": {"agree": 2, "disagree": 0}, "on_each_pair's_order": {"agree": 1, "disagree": 0}, "mean_difference": -0.24, "mean_absolute_difference_as_percent_of_the_mean_size": 42.1, "mean_absolute_difference_in_changes_between_members_as_percent_of_their_mean_size": 6.7}, "DD-PBE0 against r²SCAN": {"on_each_member's_sign": {"agree": 2, "disagree": 0}, "on_each_pair's_order": {"agree": 1, "disagree": 0}, "mean_difference": -0.64, "mean_absolute_difference_as_percent_of_the_mean_size": 112.3, "mean_absolute_difference_in_changes_between_members_as_percent_of_their_mean_size": 33.3}, "HISS against r²SCAN": {"on_each_member's_sign": {"agree": 2, "disagree": 0}, "on_each_pair's_order": {"agree": 1, "disagree": 0}, "mean_difference": -0.7, "mean_absolute_difference_as_percent_of_the_mean_size": 122.8, "mean_absolute_difference_in_changes_between_members_as_percent_of_their_mean_size": 10.0}, "HSE06, relaxed against r²SCAN": {"on_each_member's_sign": {"agree": 2, "disagree": 0}, "on_each_pair's_order": {"agree": 1, "disagree": 0}, "mean_difference": -0.25, "mean_absolute_difference_as_percent_of_the_mean_size": 43.9, "mean_absolute_difference_in_changes_between_members_as_percent_of_their_mean_size": 6.7}}}, {"quantity": "the mean over sites of the barrier of the lowest hop found at charge +1 (from H on metal to a hydroxyl), in eV", "methods_and_checks": ["Plane-wave PAW DFT, in periodic amorphous cells of about 72 metal atoms that a learned potential quenched and r²SCAN relaxed. r²SCAN found the structures, and the hybrids are single points there. DD-PBE0 has 1/ε∞ of exact exchange, and HISS is a double range-separated hybrid. \"HSE06, relaxed\" is no single point, but has each structure converged again in HSE06. At each charge DFT relaxed starting structures about the site, and for a full shell that stayed there a learned potential proposed more. The lowest form at the site was taken, which needn't be the lowest in the cell. Where hops were searched, it then settled, step by step, into any lower minimum that it reaches with its electrons kept, either over less than 0.2 eV or, if that minimum is no hop away, by a way no higher than its lowest hop. Values are for the settled form unless they say otherwise. Only forms with the H on metal were searched, and a hydroxyl beside trapped electrons may lie lower. Further electrons count as the defect's if a metal within 4.2 Å of the H has a good share of them, so their trap may be a new bond beside it. Some starts at −1 moved metals or an O by 1 to 3 Å to make room for one, and how fast such a form arises is unknown. The learned potential followed up only the first round of those starts, and only where that gave a new or lower form. A hop moves an O or H by over 1.5 Å to another site, or changes what an H is bonded to. It keeps any trapped electrons at every minimum and saddle on its way, and in r²SCAN has a barrier back of at least 0.15 eV. Its barrier is r²SCAN's highest saddle over the start, with no zero-point energy or correction for images. Where it has several, those within 0.1 eV of that one were tested too, and some lower ones, as where its prefactor is large. Its rate adds the waiting time over any of them that lengthens the wait by a quarter or more in some method. An untested one may still be the slowest. A rate is along that one way, and counts no time in any minimum but the start. A hop's end may fall further. A single hop may be undone, so these aren't the activation energies of diffusion. A hop is a site's lowest of its sort in r²SCAN, even where the defect would sooner ionise. A site has no value where none of that sort was converged, and may have none where its search suggests a lower one, so those that have one needn't be typical. Nor has it one in a method in which the hop is shallow, with a filled level at its start or a counted saddle over the conduction edge or within 0.3 eV of it. Two sites of a cell that give the same values, as where they lead to one form, count once. The methods share their sites, so they can agree on a difference that is only the sites' scatter, and the margin is only about one standard error of a difference. Against the RPA at the same structures, 36 barriers of defects with H were on average 12% lower in r²SCAN, and 7 to 8% in HSE06 and DD-PBE0, while HISS's scattered by 12%. For 24 of bare vacancies, the root mean square difference was 5% in HSE06 and DD-PBE0, 10% in r²SCAN and 14% in HISS. Converged again in cells eight times as large, in r²SCAN at the lower cutoff, 61 barriers moved by 0.10 eV (root mean square; 12% of their mean), and most where the defect rearranges the film widely. Nine more had saddles whose filled level lay over r²SCAN's conduction edge or within 0.3 eV of it, and at least four of those ionised. Even with their electrons kept at the defect, the nine fell by 25% on average (17% in HSE06 at those structures), and two by over 75%. We found no measured barrier or rate that is known to be this defect's, so these values are unchecked. Models of films' anneals and transistors' drift that were built on like calculations have missed their tests against measurements."], "members": [{"member": "In:Ga:Zn = 1:0:5, cooled at 30 K/ps", "note": "Over 15 of 18 sites, with a standard error of about 0.06. In r²SCAN the defect would probably ionise first at 1 of them.", "r²SCAN": 1.23, "HSE06": 1.3, "DD-PBE0": 1.32, "HISS": 1.55, "HSE06, relaxed": 1.3}, {"member": "In:Ga:Zn = 0:1:5, cooled at 30 K/ps", "note": "Over 19 of 21 sites, with a standard error of about 0.06.", "r²SCAN": 1.31, "HSE06": 1.39, "DD-PBE0": 1.46, "HISS": 1.65, "HSE06, relaxed": 1.39}], "agreement": {"margin": 0.09, "all methods": {"on_each_member's_sign": {"agree": 2, "disagree": 0}, "on_each_pair's_order": {"agree": 0, "disagree": 0, "too_close_to_tell": 1}}, "HSE06 against r²SCAN": {"on_each_member's_sign": {"agree": 2, "disagree": 0}, "on_each_pair's_order": {"agree": 0, "disagree": 0, "too_close_to_tell": 1}, "mean_difference": 0.075, "mean_absolute_difference_as_percent_of_the_mean_size": 5.9, "mean_absolute_difference_in_changes_between_members_as_percent_of_their_mean_size": null}, "DD-PBE0 against r²SCAN": {"on_each_member's_sign": {"agree": 2, "disagree": 0}, "on_each_pair's_order": {"agree": 0, "disagree": 0, "too_close_to_tell": 1}, "mean_difference": 0.12, "mean_absolute_difference_as_percent_of_the_mean_size": 9.4, "mean_absolute_difference_in_changes_between_members_as_percent_of_their_mean_size": null}, "HISS against r²SCAN": {"on_each_member's_sign": {"agree": 2, "disagree": 0}, "on_each_pair's_order": {"agree": 0, "disagree": 0, "too_close_to_tell": 1}, "mean_difference": 0.33, "mean_absolute_difference_as_percent_of_the_mean_size": 26.0, "mean_absolute_difference_in_changes_between_members_as_percent_of_their_mean_size": null}, "HSE06, relaxed against r²SCAN": {"on_each_member's_sign": {"agree": 2, "disagree": 0}, "on_each_pair's_order": {"agree": 0, "disagree": 0, "too_close_to_tell": 1}, "mean_difference": 0.075, "mean_absolute_difference_as_percent_of_the_mean_size": 5.9, "mean_absolute_difference_in_changes_between_members_as_percent_of_their_mean_size": null}}}, {"quantity": "the mean over sites of log10 of the rate per second of the lowest hop found at charge +1 (from H on metal to a hydroxyl), at 400 °C", "methods_and_checks": ["Plane-wave PAW DFT, in periodic amorphous cells of about 72 metal atoms that a learned potential quenched and r²SCAN relaxed. r²SCAN found the structures, and the hybrids are single points there. DD-PBE0 has 1/ε∞ of exact exchange, and HISS is a double range-separated hybrid. \"HSE06, relaxed\" is no single point, but has each structure converged again in HSE06. At each charge DFT relaxed starting structures about the site, and for a full shell that stayed there a learned potential proposed more. The lowest form at the site was taken, which needn't be the lowest in the cell. Where hops were searched, it then settled, step by step, into any lower minimum that it reaches with its electrons kept, either over less than 0.2 eV or, if that minimum is no hop away, by a way no higher than its lowest hop. Values are for the settled form unless they say otherwise. Only forms with the H on metal were searched, and a hydroxyl beside trapped electrons may lie lower. Further electrons count as the defect's if a metal within 4.2 Å of the H has a good share of them, so their trap may be a new bond beside it. Some starts at −1 moved metals or an O by 1 to 3 Å to make room for one, and how fast such a form arises is unknown. The learned potential followed up only the first round of those starts, and only where that gave a new or lower form. A hop moves an O or H by over 1.5 Å to another site, or changes what an H is bonded to. It keeps any trapped electrons at every minimum and saddle on its way, and in r²SCAN has a barrier back of at least 0.15 eV. Its barrier is r²SCAN's highest saddle over the start, with no zero-point energy or correction for images. Where it has several, those within 0.1 eV of that one were tested too, and some lower ones, as where its prefactor is large. Its rate adds the waiting time over any of them that lengthens the wait by a quarter or more in some method. An untested one may still be the slowest. A rate is along that one way, and counts no time in any minimum but the start. A hop's end may fall further. A single hop may be undone, so these aren't the activation energies of diffusion. A hop is a site's lowest of its sort in r²SCAN, even where the defect would sooner ionise. A site has no value where none of that sort was converged, and may have none where its search suggests a lower one, so those that have one needn't be typical. Nor has it one in a method in which the hop is shallow, with a filled level at its start or a counted saddle over the conduction edge or within 0.3 eV of it. Rates are from harmonic transition-state theory with quantum modes and no thermal expansion, times Skodje and Truhlar's tunnelling factor for a parabolic barrier. A prefactor is one saddle's rate divided by exp(−barrier/kT), so it includes the zero-point energy, which the barrier leaves out. Every method's rate has r²SCAN's prefactor, in which any other mode within 15 cm⁻¹ of zero counts as 15. Two sites of a cell that give the same values, as where they lead to one form, count once. The methods share their sites, so they can agree on a difference that is only the sites' scatter, and the margin is only about one standard error of a difference. Against the RPA at the same structures, 36 barriers of defects with H were on average 12% lower in r²SCAN, and 7 to 8% in HSE06 and DD-PBE0, while HISS's scattered by 12%. For 24 of bare vacancies, the root mean square difference was 5% in HSE06 and DD-PBE0, 10% in r²SCAN and 14% in HISS. Converged again in cells eight times as large, in r²SCAN at the lower cutoff, 61 barriers moved by 0.10 eV (root mean square; 12% of their mean), and most where the defect rearranges the film widely. Nine more had saddles whose filled level lay over r²SCAN's conduction edge or within 0.3 eV of it, and at least four of those ionised. Even with their electrons kept at the defect, the nine fell by 25% on average (17% in HSE06 at those structures), and two by over 75%. We found no measured barrier or rate that is known to be this defect's, so these values are unchecked. Models of films' anneals and transistors' drift that were built on like calculations have missed their tests against measurements."], "members": [{"member": "In:Ga:Zn = 1:0:5, cooled at 30 K/ps", "note": "Over 15 of 18 sites, with a standard error of about 0.41. In r²SCAN the defect would probably ionise first at 1 of them.", "r²SCAN": 4.8, "HSE06": 4.3, "DD-PBE0": 4.2, "HISS": 2.4, "HSE06, relaxed": 4.3}, {"member": "In:Ga:Zn = 0:1:5, cooled at 30 K/ps", "note": "Over 19 of 21 sites, with a standard error of about 0.50.", "r²SCAN": 4.0, "HSE06": 3.4, "DD-PBE0": 2.9, "HISS": 1.5, "HSE06, relaxed": 3.4}], "agreement": {"margin": 0.7, "all methods": {"on_each_member's_sign": {"agree": 2, "disagree": 0}, "on_each_pair's_order": {"agree": 1, "disagree": 0}}, "HSE06 against r²SCAN": {"on_each_member's_sign": {"agree": 2, "disagree": 0}, "on_each_pair's_order": {"agree": 1, "disagree": 0}, "mean_difference": -0.55, "mean_absolute_difference_as_percent_of_the_mean_size": 12.5, "mean_absolute_difference_in_changes_between_members_as_percent_of_their_mean_size": 12.5}, "DD-PBE0 against r²SCAN": {"on_each_member's_sign": {"agree": 2, "disagree": 0}, "on_each_pair's_order": {"agree": 1, "disagree": 0}, "mean_difference": -0.85, "mean_absolute_difference_as_percent_of_the_mean_size": 19.3, "mean_absolute_difference_in_changes_between_members_as_percent_of_their_mean_size": 62.5}, "HISS against r²SCAN": {"on_each_member's_sign": {"agree": 2, "disagree": 0}, "on_each_pair's_order": {"agree": 1, "disagree": 0}, "mean_difference": -2.45, "mean_absolute_difference_as_percent_of_the_mean_size": 55.7, "mean_absolute_difference_in_changes_between_members_as_percent_of_their_mean_size": 12.5}, "HSE06, relaxed against r²SCAN": {"on_each_member's_sign": {"agree": 2, "disagree": 0}, "on_each_pair's_order": {"agree": 1, "disagree": 0}, "mean_difference": -0.55, "mean_absolute_difference_as_percent_of_the_mean_size": 12.5, "mean_absolute_difference_in_changes_between_members_as_percent_of_their_mean_size": 12.5}}}, {"quantity": "the mean over sites of the barrier of the lowest hop found at charge +1 (H moves among the metals), in eV", "methods_and_checks": ["Plane-wave PAW DFT, in periodic amorphous cells of about 72 metal atoms that a learned potential quenched and r²SCAN relaxed. r²SCAN found the structures, and the hybrids are single points there. DD-PBE0 has 1/ε∞ of exact exchange, and HISS is a double range-separated hybrid. \"HSE06, relaxed\" is no single point, but has each structure converged again in HSE06. At each charge DFT relaxed starting structures about the site, and for a full shell that stayed there a learned potential proposed more. The lowest form at the site was taken, which needn't be the lowest in the cell. Where hops were searched, it then settled, step by step, into any lower minimum that it reaches with its electrons kept, either over less than 0.2 eV or, if that minimum is no hop away, by a way no higher than its lowest hop. Values are for the settled form unless they say otherwise. Only forms with the H on metal were searched, and a hydroxyl beside trapped electrons may lie lower. Further electrons count as the defect's if a metal within 4.2 Å of the H has a good share of them, so their trap may be a new bond beside it. Some starts at −1 moved metals or an O by 1 to 3 Å to make room for one, and how fast such a form arises is unknown. The learned potential followed up only the first round of those starts, and only where that gave a new or lower form. A hop moves an O or H by over 1.5 Å to another site, or changes what an H is bonded to. It keeps any trapped electrons at every minimum and saddle on its way, and in r²SCAN has a barrier back of at least 0.15 eV. Its barrier is r²SCAN's highest saddle over the start, with no zero-point energy or correction for images. Where it has several, those within 0.1 eV of that one were tested too, and some lower ones, as where its prefactor is large. Its rate adds the waiting time over any of them that lengthens the wait by a quarter or more in some method. An untested one may still be the slowest. A rate is along that one way, and counts no time in any minimum but the start. A hop's end may fall further. A single hop may be undone, so these aren't the activation energies of diffusion. A hop is a site's lowest of its sort in r²SCAN, even where the defect would sooner ionise. A site has no value where none of that sort was converged, and may have none where its search suggests a lower one, so those that have one needn't be typical. Nor has it one in a method in which the hop is shallow, with a filled level at its start or a counted saddle over the conduction edge or within 0.3 eV of it. Two sites of a cell that give the same values, as where they lead to one form, count once. The methods share their sites, so they can agree on a difference that is only the sites' scatter, and the margin is only about one standard error of a difference. Against the RPA at the same structures, 36 barriers of defects with H were on average 12% lower in r²SCAN, and 7 to 8% in HSE06 and DD-PBE0, while HISS's scattered by 12%. For 24 of bare vacancies, the root mean square difference was 5% in HSE06 and DD-PBE0, 10% in r²SCAN and 14% in HISS. Converged again in cells eight times as large, in r²SCAN at the lower cutoff, 61 barriers moved by 0.10 eV (root mean square; 12% of their mean), and most where the defect rearranges the film widely. Nine more had saddles whose filled level lay over r²SCAN's conduction edge or within 0.3 eV of it, and at least four of those ionised. Even with their electrons kept at the defect, the nine fell by 25% on average (17% in HSE06 at those structures), and two by over 75%. We found no measured barrier or rate that is known to be this defect's, so these values are unchecked. Models of films' anneals and transistors' drift that were built on like calculations have missed their tests against measurements."], "members": [{"member": "In:Ga:Zn = 1:0:5, cooled at 30 K/ps", "note": "Over 13 of 18 sites, with a standard error of about 0.17.", "r²SCAN": 1.21, "HSE06": 1.23, "DD-PBE0": 1.23, "HISS": 1.27, "HSE06, relaxed": 1.22}, {"member": "In:Ga:Zn = 0:1:5, cooled at 30 K/ps", "note": "Over 15 of 21 sites, with a standard error of about 0.15.", "r²SCAN": 1.47, "HSE06": 1.53, "DD-PBE0": 1.55, "HISS": 1.66, "HSE06, relaxed": 1.52}], "agreement": {"margin": 0.23, "all methods": {"on_each_member's_sign": {"agree": 2, "disagree": 0}, "on_each_pair's_order": {"agree": 1, "disagree": 0}}, "HSE06 against r²SCAN": {"on_each_member's_sign": {"agree": 2, "disagree": 0}, "on_each_pair's_order": {"agree": 1, "disagree": 0}, "mean_difference": 0.04, "mean_absolute_difference_as_percent_of_the_mean_size": 3.0, "mean_absolute_difference_in_changes_between_members_as_percent_of_their_mean_size": 15.4}, "DD-PBE0 against r²SCAN": {"on_each_member's_sign": {"agree": 2, "disagree": 0}, "on_each_pair's_order": {"agree": 1, "disagree": 0}, "mean_difference": 0.05, "mean_absolute_difference_as_percent_of_the_mean_size": 3.7, "mean_absolute_difference_in_changes_between_members_as_percent_of_their_mean_size": 23.1}, "HISS against r²SCAN": {"on_each_member's_sign": {"agree": 2, "disagree": 0}, "on_each_pair's_order": {"agree": 1, "disagree": 0}, "mean_difference": 0.125, "mean_absolute_difference_as_percent_of_the_mean_size": 9.3, "mean_absolute_difference_in_changes_between_members_as_percent_of_their_mean_size": 50.0}, "HSE06, relaxed against r²SCAN": {"on_each_member's_sign": {"agree": 2, "disagree": 0}, "on_each_pair's_order": {"agree": 1, "disagree": 0}, "mean_difference": 0.03, "mean_absolute_difference_as_percent_of_the_mean_size": 2.2, "mean_absolute_difference_in_changes_between_members_as_percent_of_their_mean_size": 15.4}}}, {"quantity": "the mean over sites of log10 of the rate per second of the lowest hop found at charge +1 (H moves among the metals), at 400 °C", "methods_and_checks": ["Plane-wave PAW DFT, in periodic amorphous cells of about 72 metal atoms that a learned potential quenched and r²SCAN relaxed. r²SCAN found the structures, and the hybrids are single points there. DD-PBE0 has 1/ε∞ of exact exchange, and HISS is a double range-separated hybrid. \"HSE06, relaxed\" is no single point, but has each structure converged again in HSE06. At each charge DFT relaxed starting structures about the site, and for a full shell that stayed there a learned potential proposed more. The lowest form at the site was taken, which needn't be the lowest in the cell. Where hops were searched, it then settled, step by step, into any lower minimum that it reaches with its electrons kept, either over less than 0.2 eV or, if that minimum is no hop away, by a way no higher than its lowest hop. Values are for the settled form unless they say otherwise. Only forms with the H on metal were searched, and a hydroxyl beside trapped electrons may lie lower. Further electrons count as the defect's if a metal within 4.2 Å of the H has a good share of them, so their trap may be a new bond beside it. Some starts at −1 moved metals or an O by 1 to 3 Å to make room for one, and how fast such a form arises is unknown. The learned potential followed up only the first round of those starts, and only where that gave a new or lower form. A hop moves an O or H by over 1.5 Å to another site, or changes what an H is bonded to. It keeps any trapped electrons at every minimum and saddle on its way, and in r²SCAN has a barrier back of at least 0.15 eV. Its barrier is r²SCAN's highest saddle over the start, with no zero-point energy or correction for images. Where it has several, those within 0.1 eV of that one were tested too, and some lower ones, as where its prefactor is large. Its rate adds the waiting time over any of them that lengthens the wait by a quarter or more in some method. An untested one may still be the slowest. A rate is along that one way, and counts no time in any minimum but the start. A hop's end may fall further. A single hop may be undone, so these aren't the activation energies of diffusion. A hop is a site's lowest of its sort in r²SCAN, even where the defect would sooner ionise. A site has no value where none of that sort was converged, and may have none where its search suggests a lower one, so those that have one needn't be typical. Nor has it one in a method in which the hop is shallow, with a filled level at its start or a counted saddle over the conduction edge or within 0.3 eV of it. Rates are from harmonic transition-state theory with quantum modes and no thermal expansion, times Skodje and Truhlar's tunnelling factor for a parabolic barrier. A prefactor is one saddle's rate divided by exp(−barrier/kT), so it includes the zero-point energy, which the barrier leaves out. Every method's rate has r²SCAN's prefactor, in which any other mode within 15 cm⁻¹ of zero counts as 15. Two sites of a cell that give the same values, as where they lead to one form, count once. The methods share their sites, so they can agree on a difference that is only the sites' scatter, and the margin is only about one standard error of a difference. Against the RPA at the same structures, 36 barriers of defects with H were on average 12% lower in r²SCAN, and 7 to 8% in HSE06 and DD-PBE0, while HISS's scattered by 12%. For 24 of bare vacancies, the root mean square difference was 5% in HSE06 and DD-PBE0, 10% in r²SCAN and 14% in HISS. Converged again in cells eight times as large, in r²SCAN at the lower cutoff, 61 barriers moved by 0.10 eV (root mean square; 12% of their mean), and most where the defect rearranges the film widely. Nine more had saddles whose filled level lay over r²SCAN's conduction edge or within 0.3 eV of it, and at least four of those ionised. Even with their electrons kept at the defect, the nine fell by 25% on average (17% in HSE06 at those structures), and two by over 75%. We found no measured barrier or rate that is known to be this defect's, so these values are unchecked. Models of films' anneals and transistors' drift that were built on like calculations have missed their tests against measurements."], "members": [{"member": "In:Ga:Zn = 1:0:5, cooled at 30 K/ps", "note": "Over 13 of 18 sites, with a standard error of about 1.29.", "r²SCAN": 4.2, "HSE06": 4.0, "DD-PBE0": 4.0, "HISS": 3.7, "HSE06, relaxed": 4.1}, {"member": "In:Ga:Zn = 0:1:5, cooled at 30 K/ps", "note": "Over 13 of 21 sites, with a standard error of about 1.07.", "r²SCAN": 3.0, "HSE06": 2.6, "DD-PBE0": 2.4, "HISS": 1.6, "HSE06, relaxed": 2.6}], "agreement": {"margin": 1.82, "all methods": {"on_each_member's_sign": {"agree": 1, "disagree": 0, "too_close_to_tell": 1}, "on_each_pair's_order": {"agree": 0, "disagree": 0, "too_close_to_tell": 1}}, "HSE06 against r²SCAN": {"on_each_member's_sign": {"agree": 2, "disagree": 0}, "on_each_pair's_order": {"agree": 0, "disagree": 0, "too_close_to_tell": 1}, "mean_difference": -0.3, "mean_absolute_difference_as_percent_of_the_mean_size": 8.3, "mean_absolute_difference_in_changes_between_members_as_percent_of_their_mean_size": null}, "DD-PBE0 against r²SCAN": {"on_each_member's_sign": {"agree": 2, "disagree": 0}, "on_each_pair's_order": {"agree": 0, "disagree": 0, "too_close_to_tell": 1}, "mean_difference": -0.4, "mean_absolute_difference_as_percent_of_the_mean_size": 11.1, "mean_absolute_difference_in_changes_between_members_as_percent_of_their_mean_size": null}, "HISS against r²SCAN": {"on_each_member's_sign": {"agree": 1, "disagree": 0, "too_close_to_tell": 1}, "on_each_pair's_order": {"agree": 0, "disagree": 0, "too_close_to_tell": 1}, "mean_difference": -0.95, "mean_absolute_difference_as_percent_of_the_mean_size": 26.4, "mean_absolute_difference_in_changes_between_members_as_percent_of_their_mean_size": null}, "HSE06, relaxed against r²SCAN": {"on_each_member's_sign": {"agree": 2, "disagree": 0}, "on_each_pair's_order": {"agree": 0, "disagree": 0, "too_close_to_tell": 1}, "mean_difference": -0.25, "mean_absolute_difference_as_percent_of_the_mean_size": 6.9, "mean_absolute_difference_in_changes_between_members_as_percent_of_their_mean_size": null}}}]}